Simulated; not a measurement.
{"formula": "BaO2", "space_group": "I4/mmm", "property": "the electronic and static permittivities, Born charges and optical vibrations at Γ", "method": {"name": "the dielectric response, starting from the crystal as relaxed in PBEsol", "program": "our DFT code", "run_in": "PBEsol", "as_run": ["Our DFT code calculated the response to a field and the vibrations at Γ by perturbation theory in PBEsol, for the relaxed crystal."], "by_quantity": ["birefringence: PBEsol, of the electrons alone, at long wavelengths; in size", "refractive index: PBEsol, of the electrons alone, at long wavelengths"], "in_general": "Perturbation theory gives the electronic permittivity and, except in most magnets, the Born charges. Where it can't take the ground state's functional, another stands in. Harmonic vibrations give the ions' part. Against measurements, r²SCAN's electronic permittivity was typically 5% off (HSE06's 2%), at worst 31% high or 66% low, and the top frequency 3%. Across 120 crystals, r²SCAN's static permittivity was typically 4% off below 20, and 21% above. Our DFT code gives the electrons' response and force constants. A repeat uses VASP. Our own scripts take slopes where runs give only forces or Berry phases, impose symmetry and sum rules, find the modes, and apply Gonze and Lee's formulas."}, "notes": ["Our DFT code calculated the response to a field and the vibrations at Γ by perturbation theory in PBEsol, for the relaxed crystal."], "structure": {"cell": {"a": 3.773, "c": 6.756}, "sites": [["Ba", "2a", 0, 0, 0], ["O", "4e", 0, 0, 0.3913]], "relaxed_in": "PBEsol", "starting_structure": "a measured one from the Crystallography Open Database"}, "values": {"electronic_permittivity": 3.67, "static_permittivity": 16.1, "refractive_index": 1.917, "birefringence": 0.067, "lowest_optical_vibration_at_Γ_in_cm⁻¹": 161, "highest_vibration_at_Γ_without_the_longitudinal_shift_in_cm⁻¹": 916, "highest_vibration_at_Γ_with_the_longitudinal_shift_in_cm⁻¹": 916}, "notes_on_the_results": {"notes": ["Electronic permittivity ε∞, with the ions held: 3.59 in the plane of a and b and 3.84 along c, with a mean of 3.67. Well below the gap and above the vibrations, the mean gives a refractive index of 1.917, and the birefringence is 0.067, with the higher index for a field along c.", "Born charges in e, as means over directions: Ba +2.92, O −1.46.", "Static permittivity, with the ions free and the cell held: 16.8 in the plane of a and b and 14.9 along c, with a mean of 16.1. Of the 12.5 that the ions add to the mean, 8.78 comes from the vibration at 161 cm⁻¹ (kinetic energy 81% O and 19% Ba) and 3.69 from that at 170 cm⁻¹ (81% O and 19% Ba). The polar vibrations' mean frequency, weighted by what each adds and taken over inverse squares, is 164 cm⁻¹.", "Optical vibrations at Γ, without the longitudinal shift, in cm⁻¹: 161* (×2), 164 (×2), 170*, 916. Those marked * are infrared-active. The lowest one's kinetic energy is 81% O and 19% Ba, and the highest one's 100% O. With the field that a long polar wave brings, the polar vibrations reach 349 cm⁻¹ at most, so the highest frequency is still the 916 of one that isn't polar."]}, "run_times": {"this_calculation": ["Our DFT code, PBEsol DFPT Γ-point phonons, permittivity and Born charges with their ground state (3 atoms, 7×7×7 k-mesh): 15 s on 4 vCPUs (Intel Xeon)."]}}